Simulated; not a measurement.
{"formula": "Sc4C2As", "space_group": "Cmcm", "property": "Bader charges", "method": {"name": "r²SCAN, with Bader's analysis of the density", "program": "our DFT code", "known_error": "In our tests on over 100 crystals, our DFT code's and VASP's mean charges of an element differed by 0.01 e in the median, and by about 0.3 e at most, in perchlorates, where our DFT code's match a calculation with all the electrons."}, "notes": ["Sites are numbered by element in the order of the structure's list, and are given only where an element's atoms differ by 0.05 e or more.", "A Bader charge is not an oxidation state: in a salt it's usually smaller, and in an alloy it also counts how the atoms share the space.", "Our own script averages the atoms' charges, and gives any maximum of the density on a bond between two like atoms of a non-metal or metalloid to those atoms.", "Electrons between the atoms, as in an electride, count as an atom's unless the density has a maximum there.", "The remaining notes are on the crystal's structure and ground state.", "r²SCAN can give a metal moments that are too large, or that the real one lacks, and can choose the wrong order."], "caution": "The crystal's structure or ground state is in some doubt; see the notes after the results.", "structure": {"cell": {"a": 3.494, "b": 11.178, "c": 11.552}, "sites": [["Sc", "4a", 0, 0, 0], ["Sc", "4c", 0, 0.4307, 0.25], ["Sc", "8f", 0, 0.2626, 0.606], ["C", "8f", 0, 0.3656, 0.0599], ["As", "4c", 0, 0.1117, 0.25]], "relaxed_in": "r²SCAN", "starting_structure": "a calculated one from the Open Quantum Materials Database"}, "values": {"mean_charges_e": {"Sc": 1.61, "C": -2.23, "As": -1.89}, "charges_of_unlike_sites_e": {"Sc1": 1.76, "Sc2": 1.5, "Sc3": 1.59}, "mean_basin_volumes_Å3": {"Sc": 11.1, "C": 18.9, "As": 29.8}, "electrons_outside_the_atoms_per_formula_unit": 0.09}, "ground_state": {"method": "r²SCAN", "program": "our DFT code", "energy_above_hull_meV_per_atom": 0, "magnetic_order": "antiferromagnetic", "kind_of_order_is_decided_in_this_method": false}, "notes_on_the_results": {"notes": ["The density has maxima away from the nuclei, whose 0.09 electrons per formula unit belong to no atom.", "The remaining notes are on the crystal's structure and ground state.", "The magnetic order is undecided, since the lowest states are too close to rank with confidence."]}, "run_times": {"this_property": ["Our DFT code, r²SCAN single point with Bader charges (14 atoms, 450 k-points, spin-polarised): 69 s on 16 vCPUs (AMD EPYC)."]}}